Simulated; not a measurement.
{"film": "amorphous In–Ga–Zn oxide (In:Ga:Zn = 2:3:1)", "defect": "one added F", "series": "Added F atoms in amorphous In–Ga–Zn oxide (In:Ga:Zn = 2:3:1), from site to site", "method": "Plane-wave PAW DFT in our DFT code, at the one k-point (¼, ¼, ¼) and at the film's own fixed lattice. r²SCAN found the structures, with the middle of a smooth cutoff at 330 eV in the searches and then at 540 eV. HSE06, DD-PBE0 and HISS are single points at those structures, at 510 eV. DD-PBE0 has 1/ε∞ = 0.282 of exact exchange, by the film's calculated ε∞, and HISS is a double range-separated hybrid. An even number of electrons was relaxed without spin, and then tested for a lower magnetic state in r²SCAN, but not in the hybrids. \"HSE06, relaxed\" is no single point, but has each structure converged again in HSE06. At each charge DFT relaxed starting structures about the site. Where a first round of those gave a form of the wanted sort, with an even number of electrons, a learned potential proposed more. The lowest form of that sort was taken, which needn't be the lowest in the cell. Where hops were searched, it then settled, step by step, into any lower minimum that it reaches with its charge kept, either over less than 0.2 eV or, if that minimum is no hop away, by a way no higher than its lowest hop. The film wasn't annealed about it. Only the ion F⁻ was searched, between the film's atoms or in the place of an O that it pushes out. The first starts lay within about 3.5 Å of the chosen O, and were followed wherever they relaxed to. A formation energy has the Fermi level at the same method's conduction edge, counts F from ½F₂ at rest, and has Kumagai and Oba's correction for a charge's images. The edges are from a 2×2×2 mesh through Γ. Electrons that spread over more than a quarter of the atoms are the band's, and give no value. Atoms' charges and spins, lengths and harmonic wavenumbers are r²SCAN's, the last with all but the defect's own atoms held. A free energy adds the ideal gases, those atoms' modes and an O₂'s spin states, less the chosen O's three modes for each O of the film that those atoms include or replace, and no other change in the film's vibrations or edges. To see whether the glass itself had relaxed, each of r²SCAN's forms was undone and relaxed, which can miss a gain. A form one hop away wasn't, and may include one. It's the end of a hop that was recorded, and others may end lower. In, Ga and Zn count as bonded to O, F or N within 2.65, 2.35 and 2.5 Å, and to Cl within 0.35 more. Two anions are bonded within 2.1 Å, or 2.3 with Cl. A metal's count of O leaves out an added O₂. Its bond to O is broken or made if it passes that length by 0.15 Å on both sides. Coordinates are in Å from the middle of the defect's anions, or from the O that has most of a lone hole, as are a form's distances to the chosen site and to other forms. The film's change leaves out any atom that is added or taken out, with its bonds.", "film's_making": "The film is modelled by 8 cubic, periodic and stoichiometric cells of 174 atoms, with no surface and no hydrogen of their own. A learned potential cooled each from a melt, at 10 K/ps from 1,900 to 700 K, at no pressure. r²SCAN relaxed the cells to zero pressure, though a cube keeps a shear stress of about 1 GPa, and aged them: it put a vacancy (neutral, and +2) or a proton at each O, or a hydride beside each metal atom, relaxed, undid that and relaxed again, and kept any form that was over 0.04 eV lower with no O–O or metal–metal bond. A wider search can still find lower ones. A sputtered or ALD film isn't made so, and its structure may differ.", "known_errors": "At 30 sites of ten such defects in three compositions, r²SCAN's search was repeated with up to twice the starts and other random shakes. Of their 55 forms, 51 kept their energy within 0.05 eV. The other four differed by 0.3 to 0.5 eV (20 to 35% of r²SCAN's mean gap), two each way, so a search can miss a lower form. In cells four times as large, relaxed again in r²SCAN at the lower cutoff and with no new search, 55 formation energies moved by 0.13 eV, and 39 levels by 0.12 (root mean squares; both about 9% of that gap). Those of charged added O, of two holes and of two trapped electrons moved by up to 0.5. At the same structures, 16 r²SCAN levels differed in VASP by 0.04 eV, and 47 formation energies by 0.08 (root mean squares; 3 and 6% of that gap).", "lab_check": "No energy or level of this defect in an amorphous film was compared with a measurement, so those and their trends with composition are unchecked. In crystals, the enthalpies of making ZnF₂ and GaF₃ from their metals' oxides and F₂, with O₂ given off, were compared with measured ones, at 298 K and with r²SCAN's harmonic modes. HSE06's were 2.5% off (0.05 eV for each F; a root mean square), within our bar of 0.2 eV, r²SCAN's and DD-PBE0's 3%, and HISS's 6%. HSE06's gap of amorphous InGaZnO₄ is 21% under measured ones, and DD-PBE0's and HISS's are 8 to 9% over.", "cell": {"atoms": "In24 Ga36 Zn12 O102", "side_Å": 13.04, "film's_density_g/cm³": 5.81}, "site": "cell 4, site 146, an O that was chosen at random, apart from its cell's others", "cell's_gap_eV": {"r²SCAN": 1.7, "HSE06": 2.83, "DD-PBE0": 3.84, "HISS": 3.78, "HSE06, relaxed": 2.9}, "calculated_static_permittivity_in_the_correction": 12.9, "charges": [{"charge": "−1", "starting_structures": "45", "it_is": "a fluoride ion", "its_anions": [{"atom": "F", "its_metals_(and_how_many_O_each_has)": "In at 2.21 Å (5 O), In at 2.23 Å (5 O), In at 2.44 Å (5 O), In at 2.46 Å (5 O)", "Bader_charge_e": -0.81}], "from_the_chosen_site_Å": 3.99, "film's_change": {"furthest_move": "O by 0.97 Å", "move_over_0.5_Å": "2 O and 1 In", "bonds_broken": "1 Ga–O", "bonds_made": "1 In–O"}, "atoms_within_3.5_Å_xyz": "F 0.00 0.00 0.00; In -2.10 -0.67 0.14; In 1.06 -1.95 0.20; In -0.37 1.91 -1.47; In 1.90 0.99 1.19; O 0.62 2.42 0.28; O 2.52 -0.55 -0.22; O -1.00 -2.47 -0.27; O -2.10 0.57 -1.56; O 1.26 -0.70 2.33; O -1.97 0.11 2.05; O -0.01 -1.23 -2.67", "its_own_atoms'_wavenumbers_cm⁻¹": [367, 335, 193], "formation_energy_eV": {"r²SCAN": -3.06, "HSE06": -2.9, "DD-PBE0": -3.37, "HISS": -3.5, "HSE06, relaxed": -2.93}, "of_which_the_images'_correction_in_r²SCAN_eV": 0.12, "to_add_for_a_free_energy_eV": {"against": "1 bar of F₂", "100 °C": 0.33}}], "note_on_the_runs": "A run of rough relaxations has up to four, with the time of all and the steps of the longest.", "run_times": ["rough r²SCAN relaxations of a search, in our DFT code, 13 runs (174 to 175 atoms): 115 to 4,140 s each on 4 vCPUs (AMD EPYC, Intel Xeon).", "relaxations with a learned potential, and not DFT (175 atoms): 7 s on one shared H100.", "r²SCAN relaxation and single point, in our DFT code, 2 runs (174 to 175 atoms): 247 to 266 s each on 8 vCPUs (AMD EPYC).", "single points in HSE06, DD-PBE0, HISS, with the search for lower states, in our DFT code (175 atoms): 70 s on one H100.", "HSE06 relaxation and single point, in our DFT code (175 atoms): 27 s on one H100.", "r²SCAN force constants by finite differences, in our DFT code, 2 runs (174 to 175 atoms): 215 to 247 s each on 8 vCPUs (AMD EPYC, Intel Xeon).", "the molecule F₂ in each method, with its modes, in our DFT code (2 atoms): 118 s on 8 vCPUs (AMD EPYC).", "rough r²SCAN relaxations of a search, in our DFT code (174 atoms): 9 s on one H200.", "r²SCAN relaxation and single point, in our DFT code (174 atoms): 19 s on one H200.", "single points in HSE06, DD-PBE0, HISS, with the search for lower states, in our DFT code (174 atoms): 41 s on one H200.", "HSE06 relaxation and single point, in our DFT code (174 atoms): 30 s on one H200.", "single points in r²SCAN, HSE06, DD-PBE0, HISS, with the search for lower states, in our DFT code (174 atoms): 136 s on one H200.", "single points in HSE06, with the search for lower states, in our DFT code (174 atoms): 39 s on one H200."]}